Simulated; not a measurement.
{"formula": "YAgHg2F8", "space_group": "I422", "property": "effective masses", "method": {"name": "r²SCAN without spin–orbit coupling or phonons, as the bare bands' conductivity masses, averaged over each edge's carriers at 300 K", "program": "The DFT code and BoltzTraP2 26.3.1"}, "notes": ["A carrier's mass is the harmonic mean over directions.", "The distance to the next band is the least at one k-point, among the states within 0.1 eV of the edge.", "Spin–orbit coupling on its heavy atoms can change the masses markedly.", "Values are capped at 50 mₑ. A heavier mass is only rough, and the interpolation's noise can make it far too light.", "Coordinates of k are in the reciprocal axes of the conventional cell.", "The remaining notes are on the crystal's structure and ground state.", "r²SCAN puts Cu's and Ag's filled d levels too high, so such a compound's gap is typically 1 to 2 eV too narrow, and can close.", "With spin–orbit coupling a gap in r²SCAN is usually too narrow, so it needn't be nearer the real one than the gap without."], "caution": "Some of these results are doubtful; see the notes after them.", "values": {"electron_mass_mₑ": 0.53, "electron_masses_by_direction_mₑ": {"in the ab plane": 0.52, "along c": 0.53}, "electron_density_of_states_mass_mₑ": 0.52, "effective_density_of_conduction_states_at_300_K_per_cm3": 9.3e+18, "conduction_bottom_at": "Γ", "distance_to_the_next_conduction_band_eV": 2.68, "hole_mass_mₑ": 14, "hole_masses_by_direction_mₑ": {"in the ab plane": 9.1, "along c": "over 50"}, "hole_density_of_states_mass_mₑ": 14, "effective_density_of_valence_states_at_300_K_per_cm3": 1.3e+21, "valence_top_at": "zone-boundary point k = (0, 0, 1)", "distance_to_the_next_valence_band_eV": 0.01}, "structure": {"cell": {"a": 5.611, "c": 10.94}, "sites": [["Ag", "2a", 0, 0, 0], ["Y", "2b", 0, 0, 0.5], ["Hg", "4d", 0, 0.5, 0.25], ["F", "16k", 0.2115, 0.2537, 0.6224]], "relaxed_in": "r²SCAN", "starting_structure": "a calculated one, made by putting other elements into a structure from the Materials Project or the Crystallography Open Database and relaxing it with the learned potential PET-OMat"}, "ground_state": {"method": "r²SCAN", "program": "dft", "energy_above_hull_meV_per_atom": 24, "magnetic_order": "none"}, "notes_on_the_results": {"notes": ["The valence band comes within 0.02 eV of its top at Γ too.", "Holes, whose edge lies at the zone-boundary point k = (0, 0, 1): 9.06 mₑ in the ab plane and 1200 along c, with a harmonic mean of 13.5. Their band comes within 0.02 eV of that edge at Γ, where the gap counts as direct. Their density-of-states mass, with all bands and valleys, is 14.0 mₑ. At the edge's own wavevector, the next band lies 0.20 eV lower. Among the states within 0.1 eV of the edge, that vertical distance falls to about 0.01 eV.", "The gap of these bands, 1.01 eV, is well under HSE06's with spin–orbit coupling, 2.41, so their edges may be other states than the real ones, or have other shapes."], "on_the_method": {"known_error": "We have no test on bands as narrow as its holes', whose masses depend strongly on the functional, and whose real carriers often hop as small polarons."}}, "run_times": {"this_property": ["r²SCAN single point with band energies, 2 runs (12 atoms, 75 k-points): 17 s (bands at 38 k-points) and 20 s (bands at 50 k-points) on 4 vCPUs (Intel Xeon).", "r²SCAN single point with band energies, 3 runs (12 atoms, 75 k-points): from 8 s (bands at 113 k-points) to 21 s (bands at 320 k-points) on 16 vCPUs (AMD EPYC), summing to 50 s.", "BoltzTraP2, band interpolation and Boltzmann transport (12 atoms, 4 bands, 173 irreducible k-points): 5 s on 4 vCPUs (AMD EPYC).", "Together these used 16 vCPU-minutes."]}}